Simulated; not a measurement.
{"material": "amorphous SiO₂/largely crystalline HfO₂ with an oxide layer of 75% Ba and 25% Ti", "family": "dipole layers between amorphous silica and largely crystalline hafnia", "design": {"dopant": "Ba", "codopant": "Ti", "share": 25}, "added_cations_1e14_per_cm2": {"Ba": 5.44, "Ti": 1.81}, "method": "Learned potentials made this structure. NEP89 quenched the two films, and PET-MAD relaxed them, and then, with every mass set to 25 u, melted the middle of the stack at 5000 K, held it at 3200 K for 4.5 ps, cooled it to 1400 K in 9 ps and then to 100 K, and relaxed it. r²SCAN at 500 eV (PAW, Γ point, dipole correction) then relaxed it for up to 12 steps, towards 0.12 eV/Å. Atoms tagged 0 stayed where the potentials put them, and those tagged 2 moved as one body. The undoped stacks' and crystalline oxides' values were calculated beforehand in the DFT code, with the same PAW files. A threshold shift is the vacuum step of a blank, which is the same stack with a layer of HfO₂, less this stack's.", "check_against_measurements": "This method missed its check: for six elements, differences between mean shifts were 0.32 V off, where 0.25 was allowed and predicting no change gives 0.44. That supports a large change's direction, and not its size. The other quantities are unchecked. No measured shift was compared for Ba. Measured with Ti alone, in other stacks: about +0.25 V for 1 nm of its oxide (Maeng et al., Applied Physics Letters 96, 082905, 2010).", "limits": "There is no silicon channel, gate metal or fixed charge, and the layer was put at the interface by hand. The potentials have no explicit long-range electrostatics. PET-MAD's energies favour large dipoles more than r²SCAN's do, so it probably exaggerates differences between layers. The slab's free faces can set its gap. The melt's height is fixed by an assumed volume for each oxide, which the added thickness mostly repeats.", "note": "This is one small glass. Its step scatters from glass to glass by 0.6 to 1.2 V, depending on the layer, so only the mean of many is a prediction. A state's shares are as the DFT code divides it among the atoms, and another division would give other shares.", "zero_of_the_shifts": "The blank only adds HfO₂ to HfO₂, which should shift nothing, yet its vacuum step lies 0.26 ± 0.05 V from that of the stack with no layer, for an unknown cause. So the zero of these shifts is unsure by about that much, and those from the blank were mostly more negative than the measured ones.", "threshold_shift_of_all_cells_V": {"mean": -1.033, "standard_error": 0.081, "cells": 127, "mean_from_the_stack_with_no_layer": -0.768}, "r2SCAN": {"vacuum_step_hafnia_less_silica_eV": -1.861, "slab_gap_eV": 2.25, "highest_filled_state_shares": {"O": 0.95, "Si": 0.03, "Hf": 0.0, "Ba": 0.02, "Ti": 0.0}, "lowest_empty_state_shares": {"O": 0.2, "Si": 0.0, "Hf": 0.04, "Ba": 0.0, "Ti": 0.76}, "threshold_shift_V": 1.065, "largest_force_left_eV_per_angstrom": 0.11, "dopants": {"Ba": {"effective_coordination_number": 5.16, "oxygen_bond_angstrom": 2.692, "share_of_its_oxygens_on_Si": 0.72, "share_of_its_oxygens_on_Hf": 0.24}, "Ti": {"effective_coordination_number": 4.44, "oxygen_bond_angstrom": 1.896, "share_of_its_oxygens_on_Si": 0.0, "share_of_its_oxygens_on_Hf": 0.91}}, "Si_O_Si_bridges": 44, "oxygens_on_one_Si": 9, "O_O_bonds": 0}, "structure_from_the_learned_potentials": {"cell_angstrom": [10.5, 10.5, 30.0], "elements": "O Si O O Si O O O Si O O O Si Si O O Si O O Si Si Si O O O O O O O Si Si O O Si O Si Si O Si O O O O O O O Si O O Si O Si O Si O Si O O O Si O O O Si O O Si Si O O O O O O Hf O O Hf O Hf O Hf O O Hf O O O O O O Hf O O Hf Hf O O Hf O Hf O O O O O O Hf Hf Hf O Hf O Hf Hf O Hf O O O O Hf O O O Hf Hf O O Hf O O O Hf O O Hf O O O Hf O O O Ba Ba Ti O O Ba O O O O O Ti O O Ba O Ba Ba", "tags": "111010011110011110000000011011011100110100001000111110100110100100001011222122221211212122112121111122112111112221121122112212211222121112221221111111111111111111", "positions_angstrom": [[8.236, 9.223, 13.377], [9.511, 9.669, 12.511], [6.116, 6.336, 9.077], [5.727, 4.44, 7.583], [1.276, 10.14, 14.185], [9.86, 3.636, 6.183], [4.069, 10.345, 7.922], [7.733, 7.273, 10.851], [0.769, 1.419, 12.001], [6.909, 3.952, 10.021], [5.895, 9.193, 10.569], [3.89, 1.062, 5.579], [5.192, 7.603, 6.367], [6.768, 10.431, 9.894], [10.356, 6.988, 10.985], [3.53, 5.37, 9.083], [2.066, 6.139, 9.297], [2.062, 2.992, 5.932], [9.553, 6.292, 6.341], [6.739, 4.906, 8.741], [4.602, 10.347, 6.377], [10.162, 10.208, 6.809], [0.714, 2.523, 8.12], [4.682, 3.587, 5.495], [3.867, 2.398, 7.838], [6.146, 7.768, 12.882], [1.023, 2.917, 12.39], [0.279, 1.008, 6.012], [8.975, 2.331, 9.584], [9.169, 7.791, 10.28], [3.622, 2.554, 6.218], [7.918, 7.151, 14.91], [5.407, 2.017, 12.406], [6.24, 7.735, 11.264], [6.201, 0.14, 6.544], [4.479, 6.776, 9.211], [7.072, 8.306, 14.12], [9.405, 9.262, 10.941], [4.22, 1.172, 8.864], [7.512, 1.378, 13.983], [7.399, 4.626, 5.607], [4.439, 8.884, 5.669], [8.222, 4.952, 8.054], [5.248, 6.187, 5.573], [5.839, 1.08, 9.228], [1.017, 6.368, 8.049], [5.783, 4.693, 5.99], [9.318, 7.638, 8.677], [6.254, 9.207, 15.139], [0.151, 5.461, 11.477], [3.408, 1.158, 10.206], [6.953, 1.668, 12.512], [0.749, 1.189, 10.404], [8.778, 4.847, 6.508], [0.404, 0.563, 15.145], [7.301, 9.563, 7.047], [8.658, 9.953, 6.268], [9.841, 0.773, 12.522], [2.783, 7.553, 9.668], [10.303, 7.266, 7.433], [7.972, 2.945, 12.082], [10.142, 0.188, 8.363], [4.367, 7.405, 7.738], [8.351, 3.442, 10.608], [7.586, 9.566, 8.65], [0.325, 8.695, 6.779], [10.347, 1.604, 9.131], [0.586, 2.57, 6.504], [9.438, 4.598, 10.827], [6.732, 8.081, 6.644], [7.4, 0.598, 11.237], [0.299, 9.026, 13.337], [8.755, 9.457, 22.49], [5.255, 6.734, 22.69], [1.756, 8.209, 24.075], [7.207, 8.098, 20.382], [3.497, 1.813, 24.499], [0.002, 0.372, 22.969], [5.248, 4.205, 22.493], [0.002, 5.621, 22.976], [10.144, 6.679, 17.051], [5.257, 8.208, 24.08], [4.928, 7.568, 19.494], [1.313, 10.472, 18.664], [7.003, 0.37, 22.976], [10.489, 5.351, 20.781], [7.001, 1.81, 24.504], [5.734, 10.332, 18.627], [0.005, 9.504, 24.442], [1.753, 6.734, 22.688], [7.012, 7.323, 17.746], [8.725, 4.03, 20.339], [1.752, 1.485, 22.683], [8.62, 5.61, 18.916], [8.749, 2.957, 24.08], [1.648, 9.366, 20.186], [3.498, 10.06, 20.695], [3.343, 5.539, 16.994], [5.168, 3.798, 20.448], [5.404, 5.093, 18.751], [1.75, 2.956, 24.077], [7.008, 9.504, 24.453], [5.289, 2.569, 18.846], [6.727, 1.859, 16.974], [3.505, 7.064, 24.499], [7.038, 2.844, 20.595], [1.69, 5.102, 18.794], [1.798, 3.776, 20.412], [0.001, 1.461, 19.134], [7.025, 1.444, 19.01], [0.002, 1.809, 24.5], [3.503, 5.621, 22.974], [8.754, 6.735, 22.688], [3.504, 6.247, 18.856], [5.628, 3.523, 17.102], [8.752, 1.487, 22.687], [0.123, 6.469, 19.017], [2.054, 7.65, 19.128], [3.507, 9.506, 24.451], [0.006, 7.062, 24.504], [0.018, 2.785, 20.674], [8.738, 9.427, 20.4], [5.26, 9.455, 22.494], [5.253, 1.483, 22.69], [10.233, 8.147, 20.034], [8.756, 8.208, 24.077], [7.002, 5.62, 22.978], [6.957, 5.374, 20.854], [1.104, 4.137, 15.908], [3.502, 0.371, 22.973], [6.993, 4.252, 24.454], [1.759, 9.456, 22.49], [3.452, 2.787, 20.712], [5.249, 2.958, 24.079], [7.017, 0.16, 20.841], [10.484, 0.127, 20.847], [5.365, 9.389, 20.287], [8.744, 4.207, 22.496], [7.007, 7.06, 24.505], [1.75, 4.205, 22.494], [8.173, 6.237, 16.658], [10.495, 4.252, 24.45], [3.498, 4.256, 24.451], [3.506, 5.345, 20.717], [8.397, 0.084, 15.896], [3.618, 3.403, 11.403], [2.293, 3.874, 17.098], [4.831, 6.997, 10.894], [3.834, 2.943, 16.437], [9.715, 3.164, 14.216], [8.774, 0.12, 18.766], [1.506, 2.689, 18.484], [1.868, 0.495, 12.829], [7.157, 4.6, 16.321], [0.307, 5.439, 13.055], [6.687, 6.61, 19.393], [1.488, 5.206, 10.527], [2.499, 9.271, 14.747], [4.394, 0.084, 16.22], [8.815, 2.669, 18.768], [1.361, 6.711, 14.99], [3.272, 9.357, 11.415]]}, "structure_after_r2SCAN": {"cell_angstrom": [10.5, 10.5, 30.0], "elements": "O Si O O Si O O O Si O O O Si Si O O Si O O Si Si Si O O O O O O O Si Si O O Si O Si Si O Si O O O O O O O Si O O Si O Si O Si O Si O O O Si O O O Si O O Si Si O O O O O O Hf O O Hf O Hf O Hf O O Hf O O O O O O Hf O O Hf Hf O O Hf O Hf O O O O O O Hf Hf Hf O Hf O Hf Hf O Hf O O O O Hf O O O Hf Hf O O Hf O O O Hf O O Hf O O O Hf O O O Ba Ba Ti O O Ba O O O O O Ti O O Ba O Ba Ba", "tags": "111010011110011110000000011011011100110100001000111110100110100100001011222122221211212122112121111122112111112221121122112212211222121112221221111111111111111111", "positions_angstrom": [[8.23, 9.263, 13.288], [9.515, 9.736, 12.459], [6.116, 6.333, 9.093], [5.727, 4.44, 7.583], [1.265, 10.229, 14.155], [9.86, 3.636, 6.183], [4.069, 10.345, 7.922], [7.729, 7.347, 10.842], [0.766, 1.484, 11.975], [6.898, 3.943, 10.01], [5.852, 9.216, 10.525], [3.89, 1.062, 5.579], [5.192, 7.603, 6.367], [6.755, 10.442, 9.872], [10.351, 7.026, 10.987], [3.529, 5.368, 9.094], [2.066, 6.14, 9.289], [2.062, 2.992, 5.932], [9.553, 6.292, 6.341], [6.739, 4.906, 8.741], [4.602, 10.347, 6.377], [10.162, 10.208, 6.809], [0.714, 2.523, 8.12], [4.682, 3.587, 5.495], [3.867, 2.398, 7.838], [6.118, 7.797, 12.844], [0.996, 2.992, 12.327], [0.279, 1.008, 6.012], [8.984, 2.338, 9.594], [9.172, 7.834, 10.27], [3.622, 2.554, 6.218], [7.929, 7.204, 14.808], [5.384, 2.004, 12.411], [6.219, 7.769, 11.227], [6.201, 0.14, 6.544], [4.479, 6.776, 9.211], [7.072, 8.356, 14.039], [9.44, 9.315, 10.893], [4.22, 1.172, 8.864], [7.512, 1.384, 13.945], [7.399, 4.626, 5.607], [4.439, 8.884, 5.669], [8.222, 4.952, 8.054], [5.248, 6.187, 5.573], [5.84, 1.1, 9.208], [1.017, 6.368, 8.049], [5.783, 4.693, 5.99], [9.318, 7.638, 8.677], [6.263, 9.26, 15.058], [0.128, 5.492, 11.459], [3.417, 1.188, 10.208], [6.934, 1.671, 12.485], [0.774, 1.197, 10.388], [8.778, 4.847, 6.508], [0.382, 0.654, 15.1], [7.301, 9.563, 7.047], [8.658, 9.953, 6.268], [9.834, 0.84, 12.479], [2.773, 7.555, 9.645], [10.303, 7.266, 7.433], [7.946, 2.954, 12.06], [10.142, 0.188, 8.363], [4.367, 7.405, 7.738], [8.345, 3.456, 10.596], [7.586, 9.566, 8.65], [0.325, 8.695, 6.779], [10.347, 1.604, 9.131], [0.586, 2.57, 6.504], [9.402, 4.64, 10.811], [6.732, 8.081, 6.644], [7.383, 0.597, 11.221], [0.3, 9.109, 13.302], [8.656, 9.54, 22.312], [5.156, 6.817, 22.511], [1.657, 8.291, 23.897], [7.101, 8.199, 20.214], [3.398, 1.895, 24.32], [-0.097, 0.455, 22.79], [5.15, 4.288, 22.314], [-0.097, 5.704, 22.798], [10.124, 6.779, 16.92], [5.159, 8.29, 23.901], [4.844, 7.682, 19.28], [1.202, 10.547, 18.494], [6.904, 0.453, 22.798], [10.406, 5.44, 20.618], [6.902, 1.893, 24.326], [5.627, 10.439, 18.461], [-0.094, 9.586, 24.264], [1.654, 6.816, 22.509], [7.011, 7.438, 17.586], [8.644, 4.115, 20.158], [1.653, 1.567, 22.505], [8.558, 5.686, 18.745], [8.65, 3.04, 23.902], [1.538, 9.459, 20.016], [3.395, 10.137, 20.517], [3.215, 5.677, 16.819], [5.094, 3.913, 20.259], [5.314, 5.21, 18.554], [1.651, 3.039, 23.898], [6.91, 9.586, 24.274], [5.218, 2.69, 18.661], [6.656, 1.94, 16.808], [3.406, 7.147, 24.32], [6.958, 2.94, 20.414], [1.622, 5.182, 18.636], [1.713, 3.864, 20.243], [-0.088, 1.556, 18.959], [6.93, 1.537, 18.835], [-0.097, 1.892, 24.322], [3.404, 5.704, 22.796], [8.655, 6.817, 22.51], [3.42, 6.354, 18.688], [5.593, 3.62, 16.916], [8.653, 1.57, 22.508], [0.072, 6.566, 18.873], [1.959, 7.735, 18.99], [3.408, 9.589, 24.272], [-0.092, 7.144, 24.325], [-0.073, 2.873, 20.5], [8.634, 9.518, 20.232], [5.162, 9.537, 22.316], [5.154, 1.566, 22.512], [10.126, 8.248, 19.856], [8.657, 8.29, 23.898], [6.904, 5.702, 22.799], [6.862, 5.471, 20.668], [1.051, 4.216, 15.761], [3.404, 0.453, 22.795], [6.894, 4.335, 24.275], [1.66, 9.538, 22.311], [3.379, 2.897, 20.519], [5.15, 3.041, 23.9], [6.916, 0.257, 20.666], [10.378, 0.225, 20.673], [5.264, 9.485, 20.106], [8.645, 4.289, 22.317], [6.908, 7.143, 24.326], [1.651, 4.288, 22.315], [8.165, 6.293, 16.544], [10.396, 4.335, 24.271], [3.399, 4.338, 24.272], [3.426, 5.451, 20.548], [8.4, 0.082, 15.831], [3.624, 3.449, 11.392], [2.239, 3.969, 16.942], [4.812, 7.019, 10.881], [3.797, 3.086, 16.231], [9.642, 3.243, 14.162], [8.678, 0.209, 18.602], [1.426, 2.776, 18.319], [1.872, 0.581, 12.814], [7.146, 4.673, 16.175], [0.266, 5.481, 13.036], [6.594, 6.722, 19.205], [1.469, 5.224, 10.522], [2.48, 9.363, 14.733], [4.419, 0.243, 15.999], [8.74, 2.772, 18.576], [1.369, 6.819, 14.898], [3.193, 9.403, 11.313]]}, "run_times": ["melt and quench of 2 cells with the learned potential PET-MAD, 64 runs (162 atoms): 2,388 to 5,431 s each on 4 vCPUs (AMD EPYC, Intel Xeon).", "r²SCAN relaxation, 127 runs (162 atoms): 102 to 823 s each on 16 vCPUs (AMD EPYC, Intel Xeon).", "HSE06 single point, 4 runs (162 atoms): 502 to 1,070 s each on 16 vCPUs (AMD EPYC, Intel Xeon)."]}